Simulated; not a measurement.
{"formula": "Sc2Pd4Sn3", "space_group": "P-3m1", "property": "plasma frequency and Fermi velocity", "method": {"name": "r²SCAN", "program": "The DFT code and BoltzTraP2 26.3.1", "known_error": "In our tests on 28 metals, its plasma frequencies missed the measured ones by 13% in the median and were mostly too high, most of all in the magnets Fe and FeSn, at 1.7 and 2.6 times the measured."}, "notes": ["BoltzTraP2 interpolated the bands from 377 irreducible k-points. The sums over the Fermi surface are at 300 K, without spin–orbit coupling. The plasma frequency is Drude's, unscreened. All electrons are taken to have one mean free path λ, which isn't calculated. Correlations that make electrons heavier are left out."], "values": {"plasma_frequency_eV": 3.64, "rms_fermi_velocity_1e5_m_per_s": 4.72, "resistivity_times_mean_free_path_1e-16_ohm_m2": 19.2, "lowest_plasma_frequency_eV": 3.2, "highest_plasma_frequency_eV": 3.83, "resistivity_times_mean_free_path_along_best_axis_1e-16_ohm_m2": 17.9, "resistivity_times_mean_free_path_along_worst_axis_1e-16_ohm_m2": 22.4}, "structure": {"cell": {"a": 4.74, "c": 8.525}, "sites": [["Sc", "2d", "1/3", "2/3", 0.2173], ["Pd", "2c", 0, 0, 0.3277], ["Pd", "2d", "1/3", "2/3", 0.8952], ["Sn", "1a", 0, 0, 0], ["Sn", "2d", "1/3", "2/3", 0.5795]], "relaxed_in": "r²SCAN", "starting_structure": "a calculated one from the Alexandria database"}, "ground_state": {"method": "r²SCAN", "program": "dft", "energy_above_hull_meV_per_atom": 113, "magnetic_order": "none"}, "notes_on_the_results": {"notes": ["The plasma frequency is 3.83 eV in the ab plane and 3.20 along c, with a root mean square of 3.64. On their own k-mesh, these sums have 0.42 states per eV and atom at the Fermi level.", "The resistivity times λ is 17.9 × 10⁻¹⁶ Ω m² in the ab plane and 22.4 along c, with a harmonic mean of 19.2."]}, "run_times": {"this_property": ["r²SCAN single point with band energies (9 atoms, 375 k-points, bands at 69 k-points): 24 s on 4 vCPUs (Intel Xeon).", "r²SCAN single point with band energies, 4 runs (9 atoms, 375 k-points): from 11 s (bands at 161 k-points) to 14 s (bands at 320 k-points) on 16 vCPUs, summing to 53 s.", "BoltzTraP2, band interpolation and Boltzmann transport, 3 runs (9 atoms, 6 bands): from 4 s (69 irreducible k-points) to 5 s (377 irreducible k-points) on 4 vCPUs (AMD EPYC), summing to 13 s.", "Together these used 17 vCPU-minutes."]}}